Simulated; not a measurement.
{"formula": "Tl2TcCl6", "space_group": "Fm-3m", "property": "magnetic ground state among collinear orders", "method": {"name": "r²SCAN+rVV10", "program": "dft", "known_error": "On insulators without a U in our tests, it told rightly whether a magnet has a net moment or is an antiferromagnet in 124 of 135, missed measured ordered moments by 0.4 μB on average, and gave an order to 9 of 22 that really have none. Its competing phases and elements may have used any of our builds. Put on one zero, their energies agreed within 0.13 meV per atom in nine of ten, but about one magnetic run in fifty ended in another state."}, "notes": ["The moments are spins alone, and a site's is that within a sphere whose radius is about 0.4 of its atom's shortest bond. That holds only a third to three quarters of a 4d or 5d ion's spin.", "The values with spin–orbit coupling rest on a further run, with no atom moved and the spins started along c. All the others leave it out.", "Without a U, the gap in r²SCAN+rVV10 of a compound with moments on an open d shell can be several times too narrow."], "caution": "Some of these results are doubtful; see the notes after them.", "structure": {"cell": {"a": 9.726}, "sites": [["Tl", "8c", 0.25, 0.25, 0.25], ["Tc", "4a", 0, 0, 0], ["Cl", "24e", 0.2421, 0, 0]], "relaxed_in": "r²SCAN+rVV10", "starting_structure": "a calculated one, made by putting other elements into a structure from the Materials Project or the Crystallography Open Database and relaxing it with the learned potential PET-OMat"}, "values": {"magnetic_order": "antiferromagnetic", "kind_of_order_is_decided_in_this_method": true, "net_moment_μB_per_formula_unit": 0.0, "site_moments_μB": {"Tc": [2.02, -2.02], "Cl": [0.04, -0.04]}, "with_spin_orbit": {"sizes_of_spin_moments_μB": {"Tc": 2.02}}, "without_it_on_the_same_k_points": {"sizes_of_spin_moments_μB": {"Tc": 2.03}}, "list_of_orders": [{"order": "the ground state's order (spins opposed in 2/3 of the Tc–Tc pairs at 6.88 Å)", "energy_meV_per_magnetic_atom": -14.0}, {"order": "spins opposed in half of the Tc–Tc pairs at 6.88 Å", "energy_meV_per_magnetic_atom": -10.6}, {"order": "parallel spins", "energy_meV_per_magnetic_atom": 0}, {"order": "no moments", "energy_meV_per_magnetic_atom": 1453}]}, "ground_state": {"method": "r²SCAN+rVV10", "program": "dft", "energy_above_hull_meV_per_atom": 0}, "notes_on_the_results": {"notes": ["By their coarse meshes of k-points, the list's energies can be several meV off.", "Spins are opposed in 2/3 of the Tc–Tc pairs at 6.88 Å and in none at 9.73 Å. The spins form alternating (100) layers, 4.9 Å apart. With its spins parallel, the net moment is 3.00 μB per formula unit, which counts the spin outside the spheres too.", "This is the lowest state found from four collinear starts. The list's distances and energies, per Tc, are from rougher runs with fewer k-points, on the structure relaxed from parallel spins. With the two compared states relaxed and with the full k-points, this state lies 14.0 meV per Tc below parallel spins. In the list, the state at +1453 is a metal."]}}